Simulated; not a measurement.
{"formula": "Rb2Pr2USe6", "space_group": "C2/m", "property": "Bader charges", "method": {"name": "r²SCAN+rVV10, with Bader's analysis of the density", "program": "our DFT code", "known_error": "In our tests on ten compounds of lanthanides with 4f in the core, our DFT code's charge on the lanthanide was 0.03 to 0.08 e higher than VASP's, and no other element's differed by more."}, "notes": ["A Bader charge is not an oxidation state: in a salt it's usually smaller, and in an alloy it also counts how the atoms share the space.", "Our own script averages the atoms' charges, and gives any maximum of the density on a bond between two like atoms of a non-metal or metalloid to those atoms.", "The values leave out spin–orbit coupling.", "The remaining notes are on the crystal's structure and ground state.", "Pr is calculated as trivalent, with its 4f electrons held in the core, so their moment and levels are left out. Its PAW file is pslibrary's, regenerated with an added f projector that was set by agreement with VASP.", "A partly filled 5f shell has several states in r²SCAN, and a calculation can end in one that is up to 0.1 eV per atom above the lowest, with another gap and another ranking of the magnetic orders.", "The ground state's moments on uranium are the spins alone, without the orbital moments that spin–orbit coupling brings. The real moments on uranium, and their order, may be quite different, or they may vanish.", "r²SCAN puts the filled 5f levels of uranium too high and the empty ones too low, so the real gap may be much wider than r²SCAN's.", "The ground state's values with spin–orbit coupling are our DFT code's without it, plus the changes that VASP finds in r²SCAN, since our DFT code can't add it with our PAW files that hold 4f electrons in the core.", "r²SCAN+rVV10 can choose the wrong magnetic order, or give one to a crystal that really has none."], "caution": "The crystal's structure or ground state is in some doubt; see the notes after the results.", "structure": {"cell": {"a": 7.442, "b": 12.847, "c": 8.401, "beta": 107.58}, "sites": [["Rb", "4g", 0, 0.1704, 0], ["Pr", "4h", 0, 0.3335, 0.5], ["U", "2c", 0, 0, 0.5], ["Se", "4i", 0.2505, 0, 0.3024], ["Se", "8j", 0.2275, 0.1607, 0.6985]], "relaxed_in": "r²SCAN+rVV10", "starting_structure": "a calculated one from the Alexandria database"}, "values": {"mean_charges_e": {"Rb": 0.81, "Pr": 1.89, "U": 2.01, "Se": -1.23}, "mean_basin_volumes_Å3": {"Rb": 29.7, "Pr": 20.9, "U": 21.0, "Se": 40.4}}, "ground_state": {"method": "r²SCAN+rVV10", "program": "our DFT code", "energy_above_hull_meV_per_atom": 23, "magnetic_order_without_4f_moments": "antiferromagnetic"}, "notes_on_the_results": {"notes": ["The basins leave out 5% of the cell, where the density is under 0.001 electrons per bohr³.", "The remaining notes are on the crystal's structure and ground state.", "In its magnetic order, a distortion strains the crystal by up to 0.2%, which is averaged out in the structure that is given."]}, "run_times": {"this_property": ["Our DFT code, r²SCAN+rVV10 single point with Bader charges (22 atoms, 64 k-points, spin-polarised): 25 min on 16 vCPUs (Intel Xeon)."]}}